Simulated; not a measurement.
{"material": "amorphous SiO₂/largely crystalline HfO₂ with an oxide layer of 75% P and 25% Ge", "family": "dipole layers between amorphous silica and largely crystalline hafnia", "design": {"dopant": "P", "codopant": "Ge", "share": 25}, "added_cations_1e14_per_cm2": {"Ge": 1.81, "P": 5.44}, "method": "Learned potentials made this structure. NEP89 quenched the two films, and PET-MAD relaxed them, and then, with every mass set to 25 u, melted the middle of the stack at 5000 K, held it at 3200 K for 4.5 ps, cooled it to 1400 K in 9 ps and then to 100 K, and relaxed it. r²SCAN at 500 eV (PAW, Γ point, dipole correction) then relaxed it for up to 12 steps, towards 0.12 eV/Å. Atoms tagged 0 stayed where the potentials put them, and those tagged 2 moved as one body. The undoped stacks' and crystalline oxides' values were calculated beforehand in the DFT code, with the same PAW files. A threshold shift is the vacuum step of a blank, which is the same stack with a layer of HfO₂, less this stack's. In trials with P alone, no chain of bonds joined the silica to the hafnia in 3 of 16 cells. The shift of such a cell is that of two separate faces with the oxide between them, and not of a bonded gate stack.", "check_against_measurements": "This method missed its check: for six elements, differences between mean shifts were 0.32 V off, where 0.25 was allowed and predicting no change gives 0.44. That supports a large change's direction, and not its size. The other quantities are unchecked. No measured shift was compared for Ge. No measured shift was compared for P.", "limits": "There is no silicon channel, gate metal or fixed charge, and the layer was put at the interface by hand. The potentials have no explicit long-range electrostatics. PET-MAD's energies favour large dipoles more than r²SCAN's do, so it probably exaggerates differences between layers. The slab's free faces can set its gap. The melt's height is fixed by an assumed volume for each oxide, which the added thickness mostly repeats.", "note": "This is one small glass. Its step scatters from glass to glass by 0.6 to 1.2 V, depending on the layer, so only the mean of many is a prediction. A state's shares are as the DFT code divides it among the atoms, and another division would give other shares.", "zero_of_the_shifts": "The blank only adds HfO₂ to HfO₂, which should shift nothing, yet its vacuum step lies 0.26 ± 0.05 V from that of the stack with no layer, for an unknown cause. So the zero of these shifts is unsure by about that much, and those from the blank were mostly more negative than the measured ones. This layer's mean shift is negative from the blank and positive from the stack with no layer, so the calculation doesn't show which way it moves a threshold.", "threshold_shift_of_all_cells_V": {"mean": -0.185, "standard_error": 0.107, "cells": 119, "mean_from_the_stack_with_no_layer": 0.08}, "r2SCAN": {"vacuum_step_hafnia_less_silica_eV": -0.736, "slab_gap_eV": 4.041, "highest_filled_state_shares": {"O": 0.94, "Si": 0.0, "Hf": 0.02, "P": 0.05, "Ge": 0.0}, "lowest_empty_state_shares": {"O": 0.4, "Si": 0.0, "Hf": 0.55, "P": 0.0, "Ge": 0.05}, "threshold_shift_V": -0.757, "largest_force_left_eV_per_angstrom": 0.785, "dopants": {"Ge": {"effective_coordination_number": 4.34, "oxygen_bond_angstrom": 1.81, "share_of_its_oxygens_on_Si": 0.0, "share_of_its_oxygens_on_Hf": 0.67}, "P": {"effective_coordination_number": 3.84, "oxygen_bond_angstrom": 1.54, "share_of_its_oxygens_on_Si": 0.18, "share_of_its_oxygens_on_Hf": 0.45}}, "Si_O_Si_bridges": 46, "oxygens_on_one_Si": 4, "O_O_bonds": 0}, "HSE06_on_that_structure": {"vacuum_step_hafnia_less_silica_eV": -0.828, "slab_gap_eV": 5.176}, "structure_from_the_learned_potentials": {"cell_angstrom": [10.5, 10.5, 30.0], "elements": "O Si Si O O Si Si O O Si O O Si O O O O O Si O O O O O O O O O Si O O Si O O O Si Si O O O Si O O O Si O O Si O O Si Si Si O Si O O O O Si O O Si Si Si O Si Si O O O O Hf Hf O Hf Hf O O O Hf Hf O O O O O O O O O O Hf O O O Hf Hf Hf O O O O O O Hf O Hf O O O O O O O O O Hf Hf Hf O O O Hf O O O Hf O O Hf Hf Hf O O Hf O O Hf O O Hf O Hf P O O O O O P P O O Ge O Ge O O P P O O P O O O O O O O", "tags": "100010111110100100110000101010101110111100001000010111000110101000100110121112112212122212122221121221112221121211222221211111121211212222111122111111111111111111111111111", "positions_angstrom": [[10.261, 0.213, 9.687], [2.773, 7.508, 6.01], [5.548, 6.995, 6.814], [3.584, 1.217, 7.755], [2.398, 1.263, 10.113], [3.217, 6.475, 8.52], [10.18, 5.273, 10.615], [2.732, 2.839, 12.11], [4.502, 10.236, 9.963], [4.557, 9.856, 11.562], [7.507, 2.64, 9.15], [2.497, 7.604, 7.609], [2.302, 1.324, 11.744], [8.548, 8.969, 5.852], [0.393, 4.509, 6.588], [0.219, 8.894, 12.709], [6.854, 7.806, 7.326], [10.115, 5.268, 8.951], [3.812, 1.101, 9.339], [4.496, 8.232, 11.788], [9.142, 8.653, 8.422], [6.147, 5.694, 6.052], [2.276, 0.732, 5.622], [8.913, 0.657, 7.389], [1.09, 4.653, 11.184], [10.33, 0.14, 5.244], [0.873, 0.948, 12.381], [8.212, 4.478, 7.296], [10.271, 10.396, 12.944], [4.796, 1.503, 5.472], [8.864, 4.582, 11.223], [2.027, 4.667, 6.542], [3.083, 6.899, 10.008], [8.916, 10.465, 12.048], [4.81, 2.307, 9.788], [0.05, 9.358, 8.842], [5.952, 3.323, 9.339], [3.334, 0.162, 12.27], [6.549, 7.493, 17.544], [10.101, 6.76, 11.234], [6.69, 4.342, 6.753], [7.545, 0.778, 5.128], [4.416, 7.71, 5.857], [2.776, 3.269, 6.132], [9.052, 0.654, 10.63], [5.593, 3.934, 7.895], [2.401, 5.958, 5.574], [9.656, 5.201, 7.404], [9.346, 6.672, 6.793], [9.206, 2.238, 10.796], [8.824, 0.057, 5.857], [2.33, 4.4, 12.206], [0.67, 7.927, 11.505], [0.877, 8.542, 9.992], [1.202, 10.078, 5.95], [2.55, 5.073, 8.03], [4.798, 6.534, 8.174], [8.709, 7.266, 16.198], [3.612, 5.407, 11.942], [6.364, 1.635, 5.885], [6.52, 4.184, 10.563], [6.475, 1.238, 7.468], [7.932, 3.291, 10.969], [3.366, 1.736, 6.239], [7.773, 1.135, 8.451], [0.888, 9.844, 7.54], [3.433, 6.986, 11.558], [8.456, 7.984, 7.118], [6.737, 3.186, 5.64], [2.035, 7.418, 12.205], [7.718, 0.226, 9.761], [1.851, 8.677, 5.356], [4.308, 3.227, 20.829], [4.554, 2.176, 24.446], [6.23, 4.021, 20.9], [8.168, 3.224, 20.372], [9.837, 6.251, 19.706], [2.803, 1.028, 24.87], [4.889, 1.791, 19.572], [8.596, 1.365, 16.251], [2.801, 10.094, 23.342], [6.306, 10.092, 23.341], [9.267, 9.865, 18.385], [4.554, 3.429, 22.864], [6.093, 10.345, 17.381], [6.306, 8.719, 24.811], [9.804, 8.718, 24.822], [8.065, 8.681, 22.859], [4.185, 9.586, 19.065], [2.801, 6.28, 24.871], [6.22, 9.572, 21.245], [4.554, 0.704, 23.055], [9.801, 4.838, 23.347], [8.053, 5.957, 23.051], [6.305, 1.027, 24.869], [2.792, 9.842, 21.257], [8.138, 9.345, 20.66], [4.553, 7.427, 24.443], [6.632, 6.208, 19.099], [1.045, 8.681, 22.859], [8.056, 3.431, 22.862], [9.942, 9.927, 21.258], [1.148, 5.128, 19.366], [3.896, 4.236, 19.132], [1.053, 0.708, 23.054], [2.8, 4.84, 23.349], [4.552, 5.954, 23.056], [0.958, 3.464, 20.686], [3.527, 6.639, 18.158], [6.305, 3.469, 24.817], [2.468, 2.109, 20.393], [8.056, 0.708, 23.05], [4.492, 8.428, 16.342], [5.735, 5.058, 17.596], [1.052, 3.43, 22.867], [2.799, 8.72, 24.811], [6.303, 6.279, 24.869], [8.056, 2.174, 24.444], [6.303, 4.841, 23.346], [5.324, 3.103, 17.958], [4.554, 8.679, 22.859], [2.811, 4.672, 21.243], [2.665, 7.3, 20.534], [3.182, 0.711, 18.975], [5.376, 6.834, 20.407], [10.289, 7.249, 21.221], [9.748, 4.62, 21.22], [8.055, 7.427, 24.442], [6.83, 8.95, 15.548], [9.799, 3.467, 24.82], [7.782, 0.79, 18.012], [1.105, 8.723, 20.754], [1.05, 7.428, 24.443], [4.358, 5.077, 14.67], [9.8, 6.275, 24.871], [9.804, 10.089, 23.344], [9.803, 1.024, 24.872], [1.051, 5.955, 23.055], [4.45, 8.571, 20.724], [8.243, 4.97, 19.272], [3.754, 1.661, 17.247], [4.532, 6.285, 16.464], [2.803, 3.469, 24.822], [1.052, 2.174, 24.449], [5.504, 9.538, 16.19], [7.056, 2.272, 12.04], [7.802, 0.761, 20.001], [0.306, 7.968, 18.796], [7.244, 2.693, 18.501], [9.118, 2.738, 14.114], [6.36, 1.322, 13.013], [8.785, 1.469, 14.747], [5.147, 1.981, 13.623], [9.977, 2.49, 19.865], [2.863, 5.78, 19.522], [7.361, 0.877, 14.122], [4.499, 1.81, 15.439], [5.84, 2.65, 16.11], [5.933, 0.014, 12.25], [7.262, 7.438, 16.12], [0.232, 9.368, 18.022], [1.975, 4.663, 13.806], [8.109, 7.546, 19.709], [3.02, 4.396, 14.953], [9.784, 0.284, 14.433], [4.811, 0.045, 15.231], [3.096, 2.827, 14.972], [1.24, 10.15, 19.01], [2.648, 5.019, 16.286], [6.332, 6.538, 15.327], [0.629, 9.443, 16.626]]}, "structure_after_r2SCAN": {"cell_angstrom": [10.5, 10.5, 30.0], "elements": "O Si Si O O Si Si O O Si O O Si O O O O O Si O O O O O O O O O Si O O Si O O O Si Si O O O Si O O O Si O O Si O O Si Si Si O Si O O O O Si O O Si Si Si O Si Si O O O O Hf Hf O Hf Hf O O O Hf Hf O O O O O O O O O O Hf O O O Hf Hf Hf O O O O O O Hf O Hf O O O O O O O O O Hf Hf Hf O O O Hf O O O Hf O O Hf Hf Hf O O Hf O O Hf O O Hf O Hf P O O O O O P P O O Ge O Ge O O P P O O P O O O O O O O", "tags": "100010111110100100110000101010101110111100001000010111000110101000100110121112112212122212122221121221112221121211222221211111121211212222111122111111111111111111111111111", "positions_angstrom": [[10.177, 0.211, 9.714], [2.773, 7.508, 6.01], [5.548, 6.995, 6.814], [3.584, 1.217, 7.755], [2.44, 1.307, 10.102], [3.217, 6.475, 8.52], [10.187, 5.291, 10.631], [2.771, 2.841, 12.094], [4.509, 10.243, 9.982], [4.547, 9.885, 11.582], [7.623, 2.658, 8.939], [2.497, 7.604, 7.609], [2.294, 1.337, 11.731], [8.548, 8.969, 5.852], [0.393, 4.509, 6.588], [0.214, 8.948, 12.7], [6.854, 7.806, 7.326], [10.115, 5.268, 8.951], [3.866, 1.126, 9.338], [4.495, 8.255, 11.804], [9.142, 8.653, 8.422], [6.147, 5.694, 6.052], [2.276, 0.732, 5.622], [8.913, 0.657, 7.389], [1.109, 4.669, 11.177], [10.33, 0.14, 5.244], [0.839, 0.992, 12.347], [8.212, 4.478, 7.296], [10.247, 10.442, 12.959], [4.796, 1.503, 5.472], [8.938, 4.621, 11.41], [2.027, 4.667, 6.542], [3.105, 6.84, 10.029], [8.868, 10.472, 12.096], [4.938, 2.275, 9.763], [0.05, 9.358, 8.842], [6.118, 3.261, 9.284], [3.291, 0.153, 12.268], [7.254, 7.387, 17.126], [10.126, 6.804, 11.182], [6.69, 4.342, 6.753], [7.545, 0.778, 5.128], [4.416, 7.71, 5.857], [2.776, 3.269, 6.132], [8.956, 0.649, 10.667], [5.593, 3.934, 7.895], [2.401, 5.958, 5.574], [9.656, 5.201, 7.404], [9.346, 6.672, 6.793], [9.002, 2.235, 10.921], [8.824, 0.057, 5.857], [2.318, 4.386, 12.23], [0.67, 7.978, 11.501], [0.916, 8.593, 9.99], [1.202, 10.078, 5.95], [2.55, 5.073, 8.03], [4.798, 6.534, 8.174], [8.461, 7.267, 14.862], [3.575, 5.444, 12.058], [6.364, 1.635, 5.885], [6.641, 4.11, 10.552], [6.475, 1.238, 7.468], [7.918, 3.377, 11.343], [3.366, 1.736, 6.239], [7.773, 1.135, 8.451], [0.888, 9.844, 7.54], [3.427, 7.005, 11.583], [8.456, 7.984, 7.118], [6.737, 3.186, 5.64], [2.032, 7.476, 12.199], [7.641, 0.245, 9.774], [1.851, 8.677, 5.356], [4.242, 3.308, 21.063], [4.48, 2.125, 24.684], [6.187, 4.042, 21.24], [8.098, 3.463, 20.605], [9.838, 6.284, 19.87], [2.729, 0.976, 25.108], [4.852, 1.894, 19.794], [8.597, 1.574, 16.242], [2.727, 10.042, 23.581], [6.232, 10.04, 23.579], [9.626, 10.059, 17.922], [4.48, 3.378, 23.102], [6.291, 10.238, 17.346], [6.232, 8.668, 25.049], [9.73, 8.667, 25.06], [7.991, 8.63, 23.098], [4.261, 9.686, 19.307], [2.728, 6.229, 25.109], [6.171, 9.525, 21.516], [4.48, 0.653, 23.293], [9.727, 4.787, 23.585], [7.979, 5.905, 23.289], [6.231, 0.976, 25.107], [2.739, 9.806, 21.472], [8.072, 9.101, 20.965], [4.479, 7.375, 24.681], [6.742, 6.427, 18.797], [0.972, 8.629, 23.098], [7.982, 3.38, 23.1], [9.862, 9.905, 21.467], [1.096, 5.102, 19.553], [3.923, 4.374, 19.375], [0.979, 0.656, 23.292], [2.726, 4.788, 23.587], [4.478, 5.902, 23.294], [0.895, 3.44, 20.946], [3.242, 6.584, 18.072], [6.231, 3.417, 25.055], [2.401, 2.147, 20.562], [7.982, 0.656, 23.289], [4.632, 8.291, 16.723], [5.61, 5.128, 17.594], [0.979, 3.378, 23.105], [2.726, 8.668, 25.049], [6.23, 6.227, 25.108], [7.982, 2.123, 24.683], [6.23, 4.789, 23.584], [5.367, 3.126, 18.158], [4.481, 8.628, 23.098], [2.688, 4.594, 21.526], [2.67, 7.271, 20.63], [3.191, 0.758, 19.199], [5.458, 7.043, 20.105], [10.165, 7.31, 21.393], [9.663, 4.711, 21.396], [7.981, 7.375, 24.68], [6.559, 8.93, 15.266], [9.725, 3.415, 25.059], [7.939, 0.726, 18.041], [1.023, 8.797, 20.957], [0.976, 7.376, 24.682], [4.215, 4.795, 14.75], [9.726, 6.224, 25.11], [9.73, 10.037, 23.583], [9.73, 0.972, 25.11], [0.977, 5.904, 23.294], [4.438, 8.567, 20.898], [8.169, 5.066, 19.345], [3.728, 1.744, 17.496], [4.288, 6.166, 16.431], [2.73, 3.418, 25.06], [0.979, 2.122, 24.687], [5.484, 9.46, 16.285], [6.894, 2.462, 12.332], [7.807, 0.153, 19.844], [0.297, 8.047, 18.975], [7.253, 2.593, 18.769], [9.06, 2.742, 13.976], [6.27, 1.353, 13.188], [8.767, 1.537, 14.748], [5.037, 1.866, 13.876], [9.808, 2.452, 20.289], [2.788, 5.821, 19.544], [7.328, 0.877, 14.221], [4.385, 1.744, 15.682], [5.768, 2.589, 16.31], [5.892, 0.11, 12.296], [7.17, 7.399, 15.544], [0.502, 9.376, 18.071], [1.863, 4.492, 13.821], [8.179, 7.594, 19.669], [2.843, 4.188, 15.016], [9.79, 0.35, 14.464], [4.555, -0.042, 15.535], [2.91, 2.625, 15.116], [1.295, 10.196, 19.212], [2.421, 4.891, 16.291], [5.962, 6.532, 15.189], [1.311, 9.198, 16.86]]}, "run_times": ["melt and quench of 2 cells with the learned potential PET-MAD, 64 runs (171 atoms): 2,592 to 8,457 s each on 4 vCPUs (AMD EPYC, Intel Xeon).", "r²SCAN relaxation, 127 runs (171 atoms): 116 to 1,870 s each on 16 vCPUs (AMD EPYC, Intel Xeon).", "HSE06 single point, 4 runs (171 atoms): 499 to 594 s each on 16 vCPUs (AMD EPYC)."]}